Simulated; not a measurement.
{"formula": "LaAlO3", "space_group": "R-3c", "property": "a dopant's or impurity's charge states, levels and formation energy", "of": {"defect": "Zn on Al's site"}, "series": ["Guests on Al's site in LaAlO3 (R-3c)", "Zn on Al's site in different crystals"], "results": {"r²SCAN": {"method": {"name": "r²SCAN supercell at one k-point, searched from several starting structures in PBEsol, with more supplied afterwards, corrected for its size, and set against HSE06's band edges", "program": "VASP 6.6.1 for the supercells and the alignment of the band edges, and our DFT code for the host's permittivities, gap in HSE06 and competing phases, with our own scripts for the search, the relaxations and the size correction", "known_error": "As it's run here, 23 levels of single acceptors were 0.20 eV from measured ones on average, or 48% of their mean depth, and mostly too deep. It gave no value for 1 more, which may be the harder ones. The tests of the method as it's run here weren't blind: the calculation, and our rules for which values count, were refined after results on those cases had been seen, though nothing was fitted to them. With earlier builds and no larger supercell, a blind test missed our pass mark on 15 acceptors, whose depths were 0.20 eV from measured ones on average (75% of the mean depth), and mostly too large. Localised holes have come out as much as 0.8 eV too deep, which for Zn in Ga₂O₃ was 108% of the measured depth. Formation energies were checked only for 8 interstitial 3d metals in Si, and were 0.43 eV (16%) from measured ones on average, and mostly too low.", "formation_energies": "They are VASP's, all lowered by 0.12 eV, which is our DFT code's difference from it on single points at a charge of −1, each with its own elements. That is because VASP's PAW files here are lighter."}, "values": {"host_band_gap_in_HSE06_eV": 5.32, "stable_charges": [0, -1], "further_charges_may_be_stable": true, "transition_levels": [{"charges": "0/-1", "rests_on": "the carrier's orbital in the distorted cell without it, which avoids self-interaction", "above_valence_band_eV": 1.24, "below_conduction_band_eV": 4.08, "kind": "hole localised at the defect"}], "formation_energy_with_fermi_level_at_valence_band_top_eV": {"0": 1.47, "-1": 2.71}, "formation_energy_with_fermi_level_in_mid_gap_eV": 0.05, "growth_for_these_energies": {"favours_the_defect": "most", "chemical_potentials_from_elements_at_0_K_eV": {"Zn": -2.18, "Al": -7.22}, "in_equilibrium_with": ["O₂ gas at 1000 K and 1 bar", "solid ZnO from the Materials Project", "solid La₂O₃ from the Materials Project"]}, "unpaired_electrons": {"0": 1, "-1": 0}}, "bader_charges": {"method": "Bader's partition of r²SCAN's density in our DFT code, on VASP's structures and spins, in units of e. They are usually much smaller than formal charges.", "by_the_cell's_charge": {"−1": {"guest": 1.37, "atom_that_it_replaces": 2.6, "nearest_neighbours": [{"element": "O", "count": 6, "mean_charge": -1.49, "in_the_perfect_crystal": -1.58}]}}}, "second_code": {"method": "Our DFT code repeated the stable states in r²SCAN as single points on VASP's structures and spins, with its own PAW files and its own energies of the elements. It then searched each for a lower electronic state, with the spin free and the atoms held. The structures, the band edges, any change in a larger supercell and any hydrogen-like estimate are taken from the first calculation, so those aren't checked. For a localised carrier only the closed shell at its structure was repeated, since its energy is taken from that.", "levels_above_valence_band": {"(0/−1)": {"VASP_eV": 1.24, "dft_eV": 1.19, "difference_as_percent_of_the_gap": -0.9}}, "formation_energy_from_the_elements_in_mid_gap": {"VASP_eV": 5.21, "dft_eV": 5.09, "difference_as_percent": -2.4}, "search_by_charge": {"−1": "It found no state more than 0.05 eV lower."}}}, "HSE06": {"method": {"name": "HSE06 supercell at one k-point, with the atoms relaxed from where r²SCAN left them after a search in PBEsol, and also from where the other hybrid did, and from the structures that were supplied afterwards, and corrected for its size", "program": "Our DFT code, after the semilocal runs in VASP 6.6.1, with our own scripts for the search, the relaxations and the size correction", "known_error": "As it's run here, 22 levels of single acceptors were 0.12 eV from measured ones on average, or 29% of their mean depth. It gave no value for 2 more, which may be the harder ones. The tests of the method as it's run here weren't blind: the calculation, and our rules for which values count, were refined after results on those cases had been seen, though nothing was fitted to them. It usually binds a localised hole less deeply than the study in r²SCAN does."}, "values": {"host_band_gap_eV": 5.48, "stable_charges": [2, 1, 0, -1], "further_charges_may_be_stable": true, "transition_levels": [{"charges": "+2/+1", "above_valence_band_eV": 0.21, "below_conduction_band_eV": 5.27}, {"charges": "+1/0", "above_valence_band_eV": 0.36, "below_conduction_band_eV": 5.12}, {"charges": "0/-1", "above_valence_band_eV": 0.5, "below_conduction_band_eV": 4.97}], "capture_of_a_carrier": {"charge_before": 0, "captures": "electron", "zero_phonon_line_eV": 4.97, "mean_phonon_energy_meV": 73}}}, "DD-RSH-CAM": {"method": {"name": "DD-RSH-CAM supercell at one k-point, with the atoms relaxed from where r²SCAN left them after a search in PBEsol, and also from where the other hybrid did, and from the structures that were supplied afterwards, and corrected for its size", "program": "Our DFT code, after the semilocal runs in VASP 6.6.1, with our own scripts for the search, the relaxations and the size correction", "known_error": "As it's run here, 20 levels of single acceptors were 0.53 eV from measured ones on average, or 122% of their mean depth, and mostly too deep. We count that as a miss. It gave no value for 4 more, which may be the harder ones. The tests of the method as it's run here weren't blind: the calculation, and our rules for which values count, were refined after results on those cases had been seen, though nothing was fitted to them. Localised holes have come out over 1 eV too deep, which for Li in MgO is over 150% of the measured depth."}, "values": {"host_band_gap_eV": 6.42, "stable_charges": [2, 1, 0, -1], "further_charges_may_be_stable": true, "transition_levels": [{"charges": "+2/+1", "above_valence_band_eV": 0.57, "below_conduction_band_eV": 5.85}, {"charges": "+1/0", "above_valence_band_eV": 1.04, "below_conduction_band_eV": 5.38}, {"charges": "0/-1", "above_valence_band_eV": 1.18, "below_conduction_band_eV": 5.24}], "capture_of_a_carrier": {"charge_before": 0, "captures": "electron", "zero_phonon_line_eV": 5.24, "relaxation_energy_eV": 1.37, "mean_phonon_energy_meV": 64, "huang_rhys_factor": 21.6, "classical_barrier_to_nonradiative_capture_eV": 2.73, "emission_peak_if_radiative_eV": 3.87, "emission_width_at_300_K_eV": 0.76}}}}, "formation_energy_from_the_elements_in_mid_gap": {"about": "The guest comes from its element at 0 K, and any atom that it replaces returns to its own, so no compound limits their chemical potentials. The Fermi level is in the middle of HSE06's gap, and each method has its own lowest charge there. The elements have r²SCAN's structures and magnetic orders in each method, but for weak moments and moves worth under 0.05 eV, and any change that r²SCAN found in a larger supercell is added in each. Unless it's noted otherwise, the r²SCAN and rev-vdW-DF2 values are VASP's, shifted by our DFT code's difference from it on single points in r²SCAN. The HSE06 value comes from the same code and supercells as its levels, with no dispersion forces. The rev-vdW-DF2 value comes from single points in VASP on r²SCAN's structures and spins, at each charge within 0.5 eV of the lowest in r²SCAN. HSE06's and rev-vdW-DF2's formation energies haven't been checked against measurements.", "r²SCAN": {"program": "VASP, shifted towards our DFT code", "charge": -1, "energy_eV": 5.09}, "HSE06": {"program": "our DFT code", "charge": -1, "energy_eV": 4.94, "by_charge_with_fermi_level_at_valence_band_top_eV": {"+2": 6.61, "+1": 6.82, "0": 7.18, "−1": 7.68}}, "rev-vdW-DF2": {"program": "VASP, shifted towards our DFT code", "charge": -1, "energy_eV": 5.07}, "agreement": {"on_the_sign": "they agree", "spread_eV": 0.15, "spread_as_percent_of_the_mean_size": 3}}, "explaining_quantities": {"about": "These are for the first supercell, and the charges that came out stable, except those whose energy is only an estimate. Each functional relaxes from the last one's structure, and stops once it's predicted to gain under 8 meV more (16 in r²SCAN, after its first step), so distances may be a few hundredths of an Å off its own minimum, or still the last one's. One k-point can split bonds that should be equal, by as much as 6% for a soft centre in a narrow gap, and so a splitting of that size doesn't show a real distortion. A guest's move off its site may be false too. Orbitals are Kohn–Sham ones at the supercell's one k-point, which misses the band edges, and count from that functional's own valence-band top with no correction for the cell's charge, so they aren't transition levels. The nearest atoms needn't all be bonded.", "host_band_edges_on_r²SCAN's_structure_with_the_mean_potentials_aligned": {"r²SCAN": {"valence_band_top_eV": 0.0, "conduction_band_bottom_eV": 4.39}, "HSE06": {"valence_band_top_eV": -0.78, "conduction_band_bottom_eV": 4.54}}, "host_static_permittivity_in_r²SCAN_principal_values": [26.1, 26.1, 29.2], "r²SCAN": {"moments_and_shares": "within VASP's atomic spheres", "nearest_atoms_of_the_replaced_atom_Å": {"O": [1.9, 1.9, 1.9, 1.9, 1.9, 1.9]}, "by_charge": {"0": {"nearest_atoms_Å": {"O": [1.93, 1.94, 1.94, 1.94, 2.04, 2.04]}, "guest_off_its_site_Å": 0.0, "largest_move_of_a_host_atom_Å": 0.17, "percent_of_the_trapped_carrier_on_the_guest": 41}, "-1": {"nearest_atoms_Å": {"O": [2.02, 2.02, 2.02, 2.02, 2.03, 2.03]}, "guest_off_its_site_Å": 0.0, "largest_move_of_a_host_atom_Å": 0.15, "the_cell's_moment_μB": 0, "highest_filled_orbital": {"eV": 0.25, "percent_on_the_guest": 24}, "lowest_empty_orbital": {"eV": 4.75, "percent_on_the_guest": 0}}}}, "HSE06": {"moments_and_shares": "Hirshfeld's and Voronoi's, in our DFT code", "nearest_atoms_of_the_replaced_atom_Å": {"O": [1.9, 1.9, 1.91, 1.91, 1.91, 1.91]}, "by_charge": {"+2": {"nearest_atoms_Å": {"O": [1.93, 1.93, 1.95, 1.95, 2.11, 2.11]}, "guest_off_its_site_Å": 0.0, "largest_move_of_a_host_atom_Å": 0.3, "the_cell's_moment_μB": 3, "moment_on_the_guest_μB": 0.2, "highest_filled_orbital": {"eV": -0.16, "percent_on_the_guest": 0}, "lowest_empty_orbital": {"eV": 0.94, "percent_on_the_guest": 16}}, "+1": {"nearest_atoms_Å": {"O": [1.98, 1.99, 1.99, 2.0, 2.09, 2.1]}, "guest_off_its_site_Å": 0.02, "largest_move_of_a_host_atom_Å": 0.29, "the_cell's_moment_μB": 2, "moment_on_the_guest_μB": 0.09, "highest_filled_orbital": {"eV": 0.0, "percent_on_the_guest": 4}, "lowest_empty_orbital": {"eV": 1.24, "percent_on_the_guest": 5}}, "0": {"nearest_atoms_Å": {"O": [1.96, 1.96, 2.01, 2.01, 2.01, 2.01]}, "guest_off_its_site_Å": 0.0, "largest_move_of_a_host_atom_Å": 0.13, "the_cell's_moment_μB": 1, "moment_on_the_guest_μB": 0.15, "highest_filled_orbital": {"eV": 0.03, "percent_on_the_guest": 6}, "lowest_empty_orbital": {"eV": 0.84, "percent_on_the_guest": 16}}, "-1": {"nearest_atoms_Å": {"O": [2.02, 2.02, 2.03, 2.03, 2.03, 2.03]}, "guest_off_its_site_Å": 0.0, "largest_move_of_a_host_atom_Å": 0.15, "the_cell's_moment_μB": 0, "highest_filled_orbital": {"eV": 0.09, "percent_on_the_guest": 9}, "lowest_empty_orbital": {"eV": 5.94, "percent_on_the_guest": 0}}}}, "DD-RSH-CAM": {"moments_and_shares": "Hirshfeld's and Voronoi's, in our DFT code", "nearest_atoms_of_the_replaced_atom_Å": {"O": [1.9, 1.9, 1.9, 1.9, 1.91, 1.91]}, "by_charge": {"+2": {"nearest_atoms_Å": {"O": [1.93, 1.93, 1.95, 1.95, 2.14, 2.14]}, "guest_off_its_site_Å": 0.0, "largest_move_of_a_host_atom_Å": 0.34, "the_cell's_moment_μB": 3, "moment_on_the_guest_μB": 0.14, "highest_filled_orbital": {"eV": -0.09, "percent_on_the_guest": 1}, "lowest_empty_orbital": {"eV": 1.88, "percent_on_the_guest": 14}}, "+1": {"nearest_atoms_Å": {"O": [1.97, 1.99, 1.99, 1.99, 2.16, 2.16]}, "guest_off_its_site_Å": 0.05, "largest_move_of_a_host_atom_Å": 0.35, "the_cell's_moment_μB": 2, "moment_on_the_guest_μB": 0.03, "highest_filled_orbital": {"eV": -0.04, "percent_on_the_guest": 2}, "lowest_empty_orbital": {"eV": 2.93, "percent_on_the_guest": 3}}, "0": {"nearest_atoms_Å": {"O": [1.99, 2.0, 2.0, 2.02, 2.03, 2.17]}, "guest_off_its_site_Å": 0.04, "largest_move_of_a_host_atom_Å": 0.33, "the_cell's_moment_μB": 1, "moment_on_the_guest_μB": 0.02, "highest_filled_orbital": {"eV": -0.04, "percent_on_the_guest": 3}, "lowest_empty_orbital": {"eV": 2.92, "percent_on_the_guest": 3}}, "-1": {"nearest_atoms_Å": {"O": [2.02, 2.02, 2.03, 2.03, 2.03, 2.03]}, "guest_off_its_site_Å": 0.0, "largest_move_of_a_host_atom_Å": 0.16, "the_cell's_moment_μB": 0, "highest_filled_orbital": {"eV": -0.01, "percent_on_the_guest": 3}, "lowest_empty_orbital": {"eV": 6.98, "percent_on_the_guest": 0}}}}}, "structure": {"host": {"relaxed_in": "r²SCAN", "relaxed_by": "our DFT code", "cell": {"a": 5.369, "c": 13.111}, "sites": [["La", "6a", 0, 0, 0.25], ["Al", "6b", 0, 0, 0], ["O", "18e", 0.47, 0, 0.25]], "starting_structure": "a measured one from the Crystallography Open Database"}, "defect_in_r²SCAN": {"supercell_vectors_Å": [[-5.369, 3.1, 8.74], [-5.369, -3.1, -8.74], [0.0, -6.199, 8.74]], "the_16_nearest_atoms_from_the_guest_by_charge_Å": {"0": [["O", 1.28, -0.96, 1.09], ["O", -1.28, 0.96, -1.09], ["O", -1.43, -0.57, 1.17], ["O", 1.44, 0.57, -1.17], ["O", -0.25, -1.68, -1.13], ["O", 0.26, 1.68, 1.13], ["La", 0.01, -0.01, -3.27], ["La", -0.01, 0.02, 3.27], ["La", 0.0, -3.1, 1.07], ["La", -2.68, 1.57, 1.09], ["La", 0.0, 3.11, -1.07], ["La", 2.69, -1.57, -1.09], ["La", -2.68, -1.56, -1.12], ["La", 2.69, 1.57, 1.12], ["Al", -2.7, -1.56, 2.19], ["Al", 2.7, -1.55, 2.2]], "-1": [["O", -1.32, 1.02, -1.14], ["O", 1.32, -1.01, 1.14], ["O", -1.52, -0.59, 1.2], ["O", 1.52, 0.6, -1.19], ["O", -0.25, -1.67, -1.13], ["O", 0.26, 1.67, 1.12], ["La", 0.0, 0.01, -3.21], ["La", 0.0, 0.0, 3.22], ["La", -2.66, -1.53, -1.08], ["La", 0.0, -3.07, 1.08], ["La", -2.67, 1.54, 1.07], ["La", -0.01, 3.08, -1.08], ["La", 2.67, -1.54, -1.07], ["La", 2.67, 1.54, 1.08], ["Al", -2.71, -1.56, 2.21], ["Al", -2.7, 1.57, -2.2]]}}}, "notes": {"on all the methods": ["Charges from +2 to −3 were calculated, in a supercell of 80 atoms whose images lie 10.7 Å apart. There, at one mean-value k-point, away from Γ, VASP relaxed 42 defect structures with PBEsol, and then, with r²SCAN, the best at each charge that the defect held. A relaxation stops, often at its first step in the second functional, once it is predicted to gain under 4 meV more in the first or 8 meV in the second (16 after its first step), and that gain is counted. One that runs out of steps may have up to 50 meV left. The size correction (after Kumagai and Oba) uses a static permittivity of 26 to 29 by axis. Of the structures in PBEsol, 12 began from random distortions, at charges of +1, 0 and −1. Where PBEsol left other forms near the best there, the lowest few were relaxed in r²SCAN too. Last, at +1, nine in PBEsol began with two of the host's O atoms joined. That stage found no clearly lower state that is counted. After all that, one more structure was supplied, since other runs of ours suggested a lower state or a further stable charge. At +2 there was one from a separate search of ours for the same defect, in r²SCAN and HSE06, whose moves of the atoms were copied from a wider supercell. That one was relaxed in r²SCAN in the first supercell. At +2 it came to no usable end in r²SCAN. This study's search in PBEsol hadn't reached +2.", "With r²SCAN, VASP also ran the states that are stable or nearly so in a larger supercell, of 200 atoms whose images lie 14.2 Å apart, but not every run there finished and came to rest. So they all keep the first cell's energies.", "Only the nearest neighbours are listed, so longer bonds may be left out.", "Every value leaves out spin–orbit coupling, which in r²SCAN hardly changes the host's gap.", "The host was relaxed with its symmetry kept. On a coarser k-mesh that both codes took, VASP's gap with the supercell's PAW files differs from our DFT code's in HSE06 by +0.005 eV (+0.1%), and in DD-RSH-CAM by +0.012 eV (+0.2%).", "DD-RSH-CAM's share of exact exchange comes from the electronic permittivity in r²SCAN, and wasn't made self-consistent. Fitted to the screening in the random-phase approximation on r²SCAN's bands, its inverse range is 1.53 Å⁻¹.", "The search can still miss a lower structure. In 91 settled defects of a random sample, twelve further random starting structures at each charge that they held lowered the least energy at some Fermi level by over 0.1 eV in 11, in r²SCAN's first supercell. The median of those falls was 0.4 eV (17% of the gap), and the largest 1.9 eV. Counting unstable charges too, 27 of 424 states fell by over 0.1 eV. This record's values include no such further random structures.", "To scale any error here, 0.1 eV is 1.9% of this crystal's gap in HSE06. The tests and other runs of ours that the methods' notes cite mostly used earlier builds of the programs."], "on r²SCAN": ["Aligned by the mean electrostatic potential, HSE06's valence-band top lies 0.78 eV below r²SCAN's, and its conduction-band bottom 0.14 eV above r²SCAN's, whose gap is 4.39 eV with the supercell's settings. Unless it is said below, a deep level stays put while those edges move, so its depth changes by that edge's shift.", "At the level (0/−1) the hole is localised on a single Zn (one with 6 O neighbours). Its energy is taken from the orbital that it empties, in the distorted cell with that orbital filled, since r²SCAN would spread it out, and moves with the valence-band top from r²SCAN to HSE06. In our tests holes that spread this far over their neighbours came out 0.2 to 0.3 eV too deep in a cell of the usual size. It isn't known whether the defect can turn positive, since no starting structure in the search itself put a second hole into the first one's distortion.", "At a charge of −1, it has 6 O at 2.02 Å, where Al had 6 O at 1.90 Å. At a charge of 0 the defect has the localised hole. 41% of its orbital is on one Zn, with 45% in all on four O nearby. The Zn's 6 bonds to O, of 2.02 Å, change by between −0.09 and +0.02 Å.", "The following capture's numbers are only for information, and aren't settled, since the carrier is loosely trapped, and in an earlier test in GaN such a one's emission came out 0.8 eV too low, or 23% of its gap. At a charge of 0 the defect can capture an electron from the conduction-band bottom, which frees 4.08 eV. The atoms then move, by 2.1 amu^½ Å in mass-weighted distance, and give 0.93 eV to phonons, so the emission peaks at 3.16 eV. Of that relaxation, 0.39 eV is the correction for the cell's size, mostly for the ions' polarisation beyond it. The motion and its forces are only those within the cell. By the forces that set off that motion, the phonons' mean energy is 77 meV, and so the Huang–Rhys factor is 12. That makes the band 0.63 eV wide at half its height in the cold, and 0.66 eV at 300 K. The two states' parabolas cross 2.7 eV up, which is the classical barrier to capture without light. Any error in HSE06's gap passes into these energies.", "Much of the conduction-band bottom lies on La, whose 4f levels r²SCAN misplaces, so the defect's levels are less sure than usual.", "These further numbers aren't settled. A state at a charge of +1 isn't counted, since this method can't put a further, loosely held hole on the same footing as the trapped first one. If it is counted, then by r²SCAN's own states, at +1, 0 and −1, without the trapped one, (+1/0) lies 0.03 eV above the valence-band top. A carrier in a wide orbital is counted from its band edge there, and moves with it from r²SCAN to HSE06. The energy of so spread a hole depends on the cell. At its one k-point, the perfect crystal's highest filled level lies 0.08 eV below the valence-band top.", "By this method a hole also traps itself in the perfect crystal, by 0.36 eV, so no more than the rest of its depth binds it to the defect.", "O₂ is taken as no richer than at 1000 K and 1 bar, and all else is at 0 K. With the Fermi level less than 2.61 eV below the conduction-band bottom its energy is below zero, so it would form until it had pushed the Fermi level back.", "HSE06 often makes so wide a gap too narrow, by a few tenths of an eV or, in the widest, by over 2 eV, so levels may lie further from one edge or both than is given, and one just inside the true gap may be missed. The edges' error also passes into the formation energies of charged states, and of those with a shallow or localised carrier.", "The search was cut short on the side of more positive charges, so one that isn't counted may be stable near the valence band.", "The chemical potentials rest on energies at 0 K in r²SCAN, by our DFT code, of the elements, the host and any competing phases, each relaxed within its symmetry and searched for lower magnetic states in small cells. Those phases were picked from lists of known and predicted crystals by earlier calculations and learned potentials' estimates, so one may have been missed. Unmeasured cells that seem to be only the host with a little of the guest weren't counted."], "on HSE06": ["Our DFT code then relaxed the perfect cell and seven of the defect's structures in HSE06, on the same lattice. The perfect cell's atoms moved by up to 0.03 Å, which gained 0.03 eV, and the defect's structures were given the same moves beforehand. The valence-band top and the gap of 5.48 eV are HSE06's by our DFT code for the crystal's own cell, whose atoms were relaxed likewise, but on a k-mesh and with its symmetry kept. That widened the gap by 0.16 eV.", "At each structure's end our DFT code searched for a lower electronic state, with the net spin free. The atoms were held in that search, so it can miss a state that is lower only once they have moved. For the states that count it found none more than 0.03 eV lower.", "At a charge of +1 the defect was also relaxed from the structure and spin that it has in DD-RSH-CAM, which gave the state that counts, whose gain on relaxing is from there. At a charge of 0 the defect was also relaxed from the structure and spin that it has in DD-RSH-CAM, which gave no clearly lower state that it holds tightly. Last, this hybrid relaxed the defect straight from each supplied structure. At +2 that gave the state that counts, whose gain on relaxing is from there.", "As the Fermi level rises through the gap, the defect's charge goes from +2 to +1, then 0, then −1. (+2/+1) lies 0.21 eV above the valence-band top and 5.27 eV below the conduction-band bottom. (+1/0) lies 0.36 eV above the valence-band top and 5.12 eV below the conduction-band bottom. (0/−1) lies 0.50 eV above the valence-band top and 4.97 eV below the conduction-band bottom.", "Counting from the valence-band top, the study from r²SCAN's energies, in HSE06's gap of 5.32 eV on r²SCAN's structure, has (0/−1) at 1.24 eV. That study's energy at a charge of 0 isn't plain r²SCAN's, whose self-interaction tends to spread a carrier. The trapped hole's energy is taken from its orbital, as calculated in the same structure without that carrier.", "At a charge of −1, it has 6 O at 2.03 Å, where Al had 6 O at 1.91 Å. At a charge of 0, with one unpaired electron and 52% of the atoms' spin on two O and one Zn, it has 6 O at 1.96 to 2.01 Å, where Al had 6 O at 1.91 Å. At a charge of +1, with two unpaired electrons and 73% of the atoms' spin on four O, it has 6 O at 1.98 to 2.10 Å, where Al had 6 O at 1.91 Å. At a charge of +2, with three unpaired electrons, it has 6 O at 1.93 to 2.11 Å, where Al had 6 O at 1.91 Å.", "The defect's own relaxation in HSE06 gained 0.26 eV at +2, 0.06 eV at +1, 0.02 eV at 0 and 0.02 eV at −1. With self-interaction taken out, the study in r²SCAN traps a hole 1.24 eV from the valence-band top, at a charge of 0. Methods can differ by half an eV or more on such a carrier, even on one structure.", "At a charge of 0 the defect can capture an electron from the conduction-band bottom, which frees 4.97 eV. Of that relaxation, 0.38 eV is the correction for the cell's size, mostly for the ions' polarisation beyond it. The motion and its forces are only those within the cell. By the forces that set off that motion, the phonons' mean energy is 73 meV, and so the Huang–Rhys factor is 9.4. That makes the band 0.53 eV wide at half its height in the cold, and 0.56 eV at 300 K. The two states' parabolas cross 6.7 eV up, which is the classical barrier to capture without light. Any error in HSE06's gap passes into these energies. Stiff modes rule the phonons' mean energy, so the Huang–Rhys factor is a lower bound. This hybrid's light, as it's calculated here, wasn't checked against measurement.", "Much of the conduction-band bottom lies on La, whose 4f levels r²SCAN misplaces, so the defect's levels are less sure than usual. That near the valence-band top, and at so high a charge, (+2/+1) may not lie in the gap at all, given the error of the correction for the cell's size. The study stops at a charge of +2, though the defect may have more electrons to lose. So a level may be missing where the Fermi level is low.", "No starting structure in the search itself put a second hole into the first one's distortion, so a state with two may lie lower than any here, which would deepen its level or add one.", "The charges +1 and 0 are stable by 0.07 eV at most, which is within this method's error, so they may not all be stable. HSE06 often makes so wide a gap too narrow, by a few tenths of an eV or, in the widest, by over 2 eV, so levels may lie further from one edge or both than is given, and one just inside the true gap may be missed.", "The search can miss holes that are trapped on separate anions, and the hybrid was given a further start for them only where its notes say so, on one choice of atoms. So a state with several holes may lie lower than any here, by some tenths of an eV or more, which would move or add levels on the valence band's side."], "on DD-RSH-CAM": ["Our DFT code then relaxed the perfect cell and seven of the defect's structures in DD-RSH-CAM, on the same lattice. The perfect cell's atoms moved by up to 0.02 Å, which gained 0.02 eV, and the defect's structures were given the same moves beforehand. The valence-band top and the gap of 6.42 eV are DD-RSH-CAM's by our DFT code for the crystal's own cell, whose atoms were relaxed likewise, but on a k-mesh and with its symmetry kept. That widened the gap by 0.10 eV. DD-RSH-CAM's share of exact exchange falls from 100% at short range to 23% at long range, which is the inverse of the crystal's electronic permittivity, and is half way between at 0.3 Å.", "At each structure's end our DFT code searched for a lower electronic state, with the net spin free. The atoms were held in that search, so it can miss a state that is lower only once they have moved. For the states that count it found none more than 0.03 eV lower.", "At a charge of +1 the defect was also relaxed from the structure and spin that it has in HSE06, which gave no clearly lower state that it holds tightly. At a charge of 0 the defect was also relaxed from the structure and spin that it has in HSE06, which gave no clearly lower state that it holds tightly. Last, this hybrid relaxed the defect straight from each supplied structure. At +2 that gave the state that counts, whose gain on relaxing is from there.", "As the Fermi level rises through the gap, the defect's charge goes from +2 to +1, then 0, then −1. (+2/+1) lies 0.57 eV above the valence-band top and 5.85 eV below the conduction-band bottom. (+1/0) lies 1.04 eV above the valence-band top and 5.38 eV below the conduction-band bottom. (0/−1) lies 1.18 eV above the valence-band top and 5.24 eV below the conduction-band bottom.", "Counting from the valence-band top, the study from r²SCAN's energies, in HSE06's gap of 5.3 eV, has (0/−1) at 1.24 eV. That puts (0/−1) 4.08 eV below HSE06's conduction-band bottom. That study's energy at a charge of 0 isn't plain r²SCAN's, whose self-interaction tends to spread a carrier. The trapped hole's energy is taken from its orbital, as calculated in the same structure without that carrier.", "At a charge of −1, it has 6 O at 2.03 Å, where Al had 6 O at 1.90 Å. At a charge of 0, with one unpaired electron and 84% of the atoms' spin on two O, it has 6 O at 1.99 to 2.17 Å, where Al had 6 O at 1.90 Å. At a charge of +1, with two unpaired electrons and 86% of the atoms' spin on four O, it has 6 O at 1.97 to 2.16 Å, where Al had 6 O at 1.90 Å. At a charge of +2, with three unpaired electrons and 70% of the atoms' spin on six O, it has 6 O at 1.93 to 2.14 Å, where Al had 6 O at 1.90 Å.", "The defect's own relaxation in DD-RSH-CAM gained 0.24 eV at +2, 0.78 eV at +1, 0.42 eV at 0 and 0.02 eV at −1. With self-interaction taken out, the study in r²SCAN traps a hole 1.24 eV from the valence-band top, at a charge of 0. Methods can differ by half an eV or more on such a carrier, even on one structure.", "At a charge of 0 the defect can capture an electron from the conduction-band bottom, which frees 5.24 eV. The atoms then move, by 2.6 amu^½ Å in mass-weighted distance, and give 1.37 eV to phonons, so the emission peaks at 3.87 eV. Of that relaxation, 0.37 eV is the correction for the cell's size, mostly for the ions' polarisation beyond it. The motion and its forces are only those within the cell. By the forces that set off that motion, the phonons' mean energy is 64 meV, and so the Huang–Rhys factor is 22. That makes the band 0.69 eV wide at half its height in the cold, and 0.76 eV at 300 K. The two states' parabolas cross 2.7 eV up, which is the classical barrier to capture without light. Any error in DD-RSH-CAM's gap passes into these energies. Stiff modes rule the phonons' mean energy, so the Huang–Rhys factor is a lower bound. This hybrid's light, as it's calculated here, wasn't checked against measurement.", "Much of the conduction-band bottom lies on La, whose 4f levels r²SCAN misplaces, so the defect's levels are less sure than usual. The study stops at a charge of +2, though the defect may have more electrons to lose. So a level may be missing where the Fermi level is low.", "No starting structure in the search itself put a second hole into the first one's distortion, so a state with two may lie lower than any here, which would deepen its level or add one.", "The charge 0 is stable by only 0.07 eV, which is within this method's error, so it may not be stable at all. In our tests on oxides of Zn, Cd or main-group metals, DD-RSH-CAM's gap was usually wider than the measured one, in nine of them by 0.7 eV on average. So this gap may be too wide, and levels may lie nearer one edge or both than is given.", "The search can miss holes that are trapped on separate anions, and the hybrid was given a further start for them only where its notes say so, on one choice of atoms. So a state with several holes may lie lower than any here, by some tenths of an eV or more, which would move or add levels on the valence band's side."]}, "run_times": ["HSE06 single point, with a search for lower states, in our DFT code, 2 runs (80 atoms): 240 to 298 s each on 8 vCPUs (AMD EPYC, Intel Xeon).", "HSE06 relaxation, with a search for lower states, in our DFT code, 8 runs (80 atoms): 300 to 5,696 s each on 8 vCPUs (AMD EPYC, Intel Xeon).", "HSE06 band edges of the host in our DFT code (10 atoms): 9 s on 16 vCPUs (AMD EPYC).", "HSE06 relaxation of the host's own cell in our DFT code (10 atoms): 35 s on 8 vCPUs (Intel Xeon).", "HSE06 band edges of the host in our DFT code (10 atoms): 36 s on 8 vCPUs (Intel Xeon).", "DD-RSH-CAM single point, with a search for lower states, in our DFT code, 2 runs (80 atoms): 137 to 349 s each on 8 vCPUs (AMD EPYC).", "DD-RSH-CAM relaxation, with a search for lower states, in our DFT code, 8 runs (80 atoms): 354 to 8,400 s each on 8 vCPUs (AMD EPYC, Intel Xeon).", "DD-RSH-CAM band edges of the host in our DFT code (10 atoms): 19 s on 16 vCPUs (AMD EPYC).", "DD-RSH-CAM relaxation of the host's own cell in our DFT code (10 atoms): 54 s on 8 vCPUs (Intel Xeon).", "DD-RSH-CAM band edges of the host in our DFT code (10 atoms): 38 s on 8 vCPUs (AMD EPYC).", "HSE06 single point of a reference in our DFT code, 2 runs (1 to 2 atoms): 11 to 28 s each on 8 vCPUs (AMD EPYC).", "r²SCAN single point, with a search for lower states, in our DFT code, 3 runs (80 atoms): 40 to 70 s each on 8 vCPUs (AMD EPYC, Intel Xeon).", "r²SCAN single point of a reference in our DFT code, 2 runs (1 to 2 atoms): 3 to 6 s each on 8 vCPUs (AMD EPYC)."]}